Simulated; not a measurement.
{"formula": "PdBi3", "space_group": "Im-3", "property": "electric field gradients and quadrupole couplings", "method": {"name": "r²SCAN+rVV10", "program": "dft", "known_error": "In our tests on 74 crystals, 83 quadrupole couplings of various elements lay typically 10% from the measured ones, and within 25% four times in five, though small ones can be far off."}, "notes": ["The gradients are for atoms at rest. Vzz is the tensor's principal value of largest size. A coupling is the size of eQVzz/h, for the isotope's tabulated quadrupole moment Q (Stone, IAEA, INDC(NDS)-0833, 2021, and for Bi arXiv:2503.19488). The gradients are calculated with harder PAW data than usual, which can change the gradients at elements other than Bi by about a tenth.", "Spin–orbit coupling is left out, which can move the gradients at and beside Bi. In our tests it moved some heavy elements' by next to nothing, and Bi's in Bi₂Se₃ by over half."], "caution": "Some of these results are doubtful; see the notes after them.", "structure": {"cell": {"a": 9.83}, "sites": [["Pd", "8c", 0.25, 0.25, 0.25], ["Bi", "24g", 0, 0.1574, 0.3397]], "relaxed_in": "r²SCAN+rVV10", "starting_structure": "a calculated one, made by putting other elements into a structure from the Materials Project or the Crystallography Open Database and relaxing it with the learned potential PET-OMat"}, "values": {"sites": {"Pd": {"Vzz_1e21_V_per_m2": null}, "Bi": {"Vzz_1e21_V_per_m2": -14.4, "asymmetry": 0.78, "Vzz_axis": "along ⟨100⟩", "isotope": "209Bi", "quadrupole_coupling_size_MHz": 147, "highest_NQR_line_MHz": 23.2}}}, "ground_state": {"method": "r²SCAN+rVV10", "program": "dft", "energy_above_hull_meV_per_atom": 38, "magnetic_order": "none"}, "notes_on_the_results": {"notes": ["In 10²¹ V/m², Vzz comes out as −0.08 (asymmetry 0.00) at Pd. That isn't given as a value, since it changes much with the k-points.", "At Bi, a coarser mesh of k-points changes the gradient by 7%.", "By Löwdin's projections, Bi's p orbital along the axis of Vzz holds 1.10 electrons, and the two across it 1.02 each on average. These counts move charge from anions to cations, so they compare only between sites with like neighbours, and to about 0.03 electron. In our tests an imbalance of under 0.2 electron followed the gradient poorly.", "The remaining notes are on the crystal's structure and ground state.", "Learned potentials relaxed some other structures of this formula and put them higher, and DFT didn't calculate them, so one may still be lower."]}, "run_times": {"this_property": ["r²SCAN+rVV10 single point with electric field gradients, 2 runs (16 atoms, 800 eV cutoff): 28 s (6×6×6 k-mesh) and 50 s (8×8×8 k-mesh) on 16 vCPUs (AMD EPYC).", "r²SCAN+rVV10 single point (16 atoms, 6×6×6 k-mesh): 15 s on 16 vCPUs (AMD EPYC).", "Together these used 25 vCPU-minutes."]}}